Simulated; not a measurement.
{"formula": "ScTiB3", "space_group": "Cmcm", "property": "orbital make-up of the electronic states", "method": {"name": "r²SCAN, with Löwdin's projections of the states", "program": "our DFT code", "known_error": "In our tests on 61 crystals, our DFT code and VASP agreed within 0.05 eV on a centre and 1 point on a share nine times in ten, but another choice of orbitals often changes a share by 10 to 60% of itself, and typically moves a centre by 0.1 eV, or by 0.3 for an early metal's d and 0.7 for a metal's p."}, "notes": ["Our DFT code projects the states on free atoms' orbitals, made orthogonal by Löwdin's method, and our own script averages over energy, so counts and shares are approximate.", "A shell's centre is the mean energy of the middle 80% of its filled states, over all its element's atoms, and its marks are the means around their 10% and 90% points. Its count includes its share of the bonds, so a formally empty shell has one too.", "Energies are from the Fermi level, and states are counted down to −17 eV. A shell may have gaps between its marks, so its centre is a mean and needn't be a level. Weight in a distant band can pull a mark far out, and the centre too.", "Densities of states are of both spins, and are converged to about 5%, except beside narrow peaks and in dips. Those at the Fermi level are averaged over about 0.1 eV, so beside a steep edge they take in its tail.", "The rest of the states lies in shells that aren't named, such as most elements' outer s, or in no orbital, as between the atoms. Most metals' empty p shells aren't projected on, so their neighbours' counts and shares take in part of that weight.", "The d shell of Sc is wide enough to take in part of the neighbours' states, so its weight in the filled states and at the Fermi level can be too high."], "structure": {"cell": {"a": 3.42, "b": 19.315, "c": 3.102}, "sites": [["Sc", "4c", 0, 0.0717, 0.25], ["Ti", "4c", 0, 0.796, 0.25], ["B", "4c", 0, 0.3813, 0.25], ["B", "4c", 0, 0.477, 0.25], ["B", "4c", 0, 0.6682, 0.25]], "relaxed_in": "r²SCAN", "starting_structure": "a calculated one from the Alexandria database"}, "values": {"filled_shells": {"Sc 3d": {"electrons_per_atom": 1.9, "centre_eV": -2.79, "lower_mark_eV": -8.3, "upper_mark_eV": -0.5}, "Ti 3d": {"electrons_per_atom": 2.8, "centre_eV": -1.71, "lower_mark_eV": -5.1, "upper_mark_eV": -0.3}, "B 2p": {"electrons_per_atom": 2.6, "centre_eV": -3.55, "lower_mark_eV": -8.0, "upper_mark_eV": -1.3}}, "states_at_the_fermi_level_per_eV_per_atom": 0.35, "mean_states_per_eV_per_atom_in_ranges_from_the_fermi_level": {"−1.5 to 0 eV": 0.41, "−0.3 to 0 eV": 0.33, "0 to 0.3 eV": 0.36, "0 to 1.5 eV": 0.27}, "shares_at_the_fermi_level_percent": {"Ti 3d": 48, "Sc 3d": 32, "B 2p": 16, "the rest": 4}, "states_at_the_fermi_level_per_eV_per_atom_of_its_element": {"Sc 3d": 0.55, "Ti 3d": 0.84, "B 2p": 0.09}}, "ground_state": {"method": "r²SCAN", "program": "our DFT code", "energy_above_hull_meV_per_atom": 70, "magnetic_order": "none"}, "notes_on_the_results": {"notes": ["Within 1.5 eV of the Fermi level the density of states, per eV and atom and averaged over about 0.1 eV, is highest (0.54) at the lower end of that range. Within 1.5 eV of the Fermi level it is lowest (0.18) at +1.35 eV."]}, "run_times": {"this_property": ["Our DFT code, r²SCAN single point with density of states (10 atoms, 11×11×11 k-mesh, 8,400-point k-mesh for the density of states): 37 s on 16 vCPUs (AMD EPYC)."]}}